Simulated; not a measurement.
{"formula": "C15H16AgN3O3S", "space_group": "P-1", "property": "band gap under pressure", "method": {"name": "r²SCAN+rVV10, from cells of slightly less and more volume with the shape and atoms relaxed, at 0 K", "program": "dft", "known_error": "In our tests of r²SCAN on nine mostly stiff crystals without moments, the gap's dE/d ln V was on average 1.0 eV from the measured one and its dE/dP 7 meV per GPa, though a soft crystal's error per GPa can be many times that."}, "notes": ["Its molecules, chains or layers are only weakly bound to one another, so the modulus, and any slope per GPa, is rough.", "The remaining notes are on the crystal's structure and ground state.", "r²SCAN+rVV10 puts Cu's and Ag's filled d levels too high, so such a compound's gap is typically 0.6 to 1.1 eV too narrow, and can close."], "structure": {"cell": {"a": 7.528, "b": 9.807, "c": 11.405, "alpha": 73.64, "beta": 75.05, "gamma": 74.55}, "sites": [["Ag", "2i", 0.1255, 0.4897, 0.0824], ["C", "2i", 0.0266, 0.2486, 0.827], ["C", "2i", 0.1262, 0.0987, 0.8085], ["C", "2i", 0.1592, 0.7571, 0.5368], ["C", "2i", 0.1682, 0.8305, 0.6218], ["C", "2i", 0.223, 0.6061, 0.5572], ["C", "2i", 0.2393, 0.7559, 0.7284], ["C", "2i", 0.2434, 0.1555, 0.1568], ["C", "2i", 0.2682, 0.3987, 0.4601], ["C", "2i", 0.273, 0.2548, 0.3109], ["C", "2i", 0.2928, 0.5289, 0.6649], ["C", "2i", 0.2999, 0.6053, 0.749], ["C", "2i", 0.3236, 0.0171, 0.2148], ["C", "2i", 0.3562, 0.1179, 0.375], ["C", "2i", 0.3823, -0.001, 0.3255], ["C", "2i", 0.4837, 0.3352, 0.8732], ["O", "2i", 0.0564, 0.2894, 0.915], ["O", "2i", 0.0823, 0.6744, 0.2448], ["O", "2i", 0.3361, 0.3001, 0.5394], ["N", "2i", 0.2108, 0.542, 0.4661], ["N", "2i", 0.2203, 0.2726, 0.2023], ["N", "2i", 0.2381, 0.3809, 0.3509], ["H", "2i", 0.0218, 0.0347, 0.8195], ["H", "2i", 0.1042, 0.8154, 0.4532], ["H", "2i", 0.1199, 0.9475, 0.6045], ["H", "2i", 0.1519, 0.6115, 0.3941], ["H", "2i", 0.2069, 0.1086, 0.7132], ["H", "2i", 0.2192, 0.0433, 0.8743], ["H", "2i", 0.1755, 0.4727, 0.2943], ["H", "2i", 0.1933, 0.1766, 0.0709], ["H", "2i", 0.2474, 0.8129, 0.795], ["H", "2i", 0.3388, 0.9261, 0.1743], ["H", "2i", 0.3396, 0.4127, 0.68], ["H", "2i", 0.3726, 0.2828, 0.874], ["H", "2i", 0.3979, 0.1092, 0.4609], ["H", "2i", 0.4475, 0.8924, 0.3736], ["H", "2i", 0.4062, 0.6671, 0.21], ["H", "2i", 0.4534, 0.7178, 0.0449], ["S", "2i", 0.3872, 0.5197, 0.8872]], "relaxed_in": "r²SCAN+rVV10", "starting_structure": "a measured one from the Crystallography Open Database"}, "values": {"gap_slope_with_pressure_meV_per_GPa": -169, "gap_slope_with_log_volume_eV": 2.23, "least_direct_gap_slope_with_log_volume_eV": 2.2, "hydrostatic_bulk_modulus_GPa": 13.2}, "ground_state": {"method": "r²SCAN+rVV10", "program": "dft", "energy_above_hull_meV_per_atom": 181, "band_gap_eV": 2.9, "magnetic_order": "none"}, "notes_on_the_results": {"notes": ["With 2% less and more volume (steps of 0.02 in ln V), and the shape and atoms relaxed, the pressure changes by +0.29 and −0.24 GPa, which is a bulk modulus of 13.2 GPa. Each 1% of volume changes a by 0.42%, b by 0.43% and c by 0.14%, and the angles too.", "The r²SCAN+rVV10 gap changes by −46 meV when squeezed and by +43 meV when stretched, so dE/d ln V is 2.23 eV and dE/dP is −168.9 meV per GPa.", "The least direct gap changes by −45 meV when squeezed and by +43 meV when stretched, so its dE/d ln V is 2.20 eV and its dE/dP is −166.9 meV per GPa."]}, "run_times": {"this_property": ["r²SCAN+rVV10 relaxation in a fixed cell, 11 runs (78 atoms, 60 k-points): from 32 s (1 step) to 2.5 min (6 steps) on 16 vCPUs, summing to 19 min.", "r²SCAN+rVV10 single point with band energies, 3 runs (78 atoms, 12 k-points, bands at 33 k-points): 17 to 22 s each on 16 vCPUs (AMD EPYC), summing to 57 s.", "Together these used 5.4 vCPU-hours."]}}